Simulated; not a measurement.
{"formula": "Y3Ru3Al", "space_group": "Cmcm", "property": "Mössbauer parameters", "of": {"nucleus": "99Ru"}, "method": {"name": "r²SCAN", "program": "dft", "known_error": "In our tests its isomer shifts missed 11 measured ones by 0.06 mm/s on average, of a range of 1.9."}, "notes": ["The parameters are for atoms at rest. Velocities are for the γ ray of 89.4 keV. The coupling is eQVzz, for the excited level's tabulated quadrupole moment Q of +231 mb (Stone, IAEA, INDC(NDS)-0833, 2021). A site's number counts its element's sites in the structure's order.", "The isomer shift is against Ru metal, from the density at the nucleus by a straight line that is fitted to the measured shifts of 11 sites. Four of those are complex ions, which we calculated in salts of our own choice. We haven't compared this nucleus's calculated couplings with measured ones.", "Where the asymmetry is near 1, the signs and Vzz's axis say little."], "values": {"sites": {"Ru1": {"isomer_shift_mm_per_s": 0.34, "quadrupole_coupling_mm_per_s": -0.49, "Vzz_1e21_V_per_m2": -6.26, "asymmetry": 0.69, "Vzz_axis": "along b"}, "Ru2": {"isomer_shift_mm_per_s": 0.07, "quadrupole_coupling_mm_per_s": -0.64, "Vzz_1e21_V_per_m2": -8.2, "asymmetry": 0.92, "Vzz_axis": "towards a neighbouring Ru"}}, "mean_isomer_shift_mm_per_s": 0.16}, "structure": {"cell": {"a": 4.173, "b": 10.381, "c": 13.365}, "sites": [["Y", "4c", 0, 0.0096, 0.25], ["Y", "8f", 0, 0.2976, 0.1052], ["Ru", "4c", 0, 0.7132, 0.25], ["Ru", "8f", 0, 0.4148, 0.5939], ["Al", "4a", 0, 0, 0]], "relaxed_in": "r²SCAN", "starting_structure": "a calculated one from the Alexandria database"}, "ground_state": {"method": "r²SCAN", "program": "dft", "energy_above_hull_meV_per_atom": 3, "magnetic_order": "none"}, "notes_on_the_results": {"notes": ["By Löwdin's projections, Ru1's d orbitals hold 7.50 electrons, and dxy + dx²−y² − (dxz + dyz)/2 − dz² is −0.11, with z along the axis of Vzz; Ru2's d orbitals hold 7.56 electrons, and dxy + dx²−y² − (dxz + dyz)/2 − dz² is +0.23, with z along the axis of Vzz. These counts move charge from anions to cations, so they compare only between sites with like neighbours, and to about 0.03 electron. A positive imbalance makes Vzz more positive, but uneven p orbitals, which aren't counted, often outweigh it."]}, "run_times": {"this_property": ["r²SCAN single point with electric field gradients, 2 runs (14 atoms): 12 s (324 k-points) and 18 s (648 k-points) on 16 vCPUs (AMD EPYC).", "r²SCAN single point (14 atoms, 324 k-points): 17 s on 16 vCPUs (AMD EPYC).", "Together these used 13 vCPU-minutes."]}}